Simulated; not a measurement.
{"formula": "Ag2ZnSnTe4", "space_group": "I-4", "property": "orbital make-up of the electronic states", "method": {"name": "r²SCAN+rVV10, with Löwdin's projections of the states", "program": "our DFT code", "known_error": "In our tests on 61 crystals, our DFT code and VASP agreed within 0.05 eV on a centre and 1 point on a share nine times in ten, but another choice of orbitals often changes a share by 10 to 60% of itself, and typically moves a centre by 0.1 eV, or by 0.3 for an early metal's d and 0.7 for a metal's p."}, "notes": ["Our DFT code projects the states on free atoms' orbitals, made orthogonal by Löwdin's method, and our own script averages over energy, so counts and shares are approximate.", "A shell's centre is the mean energy of the middle 80% of its filled states, over all its element's atoms, and its marks are the means around their 10% and 90% points. Its count includes its share of the bonds, so a formally empty shell has one too.", "In our tests against measurement (in arXiv:1505.05245 and arXiv:2007.11150), r²SCAN put the d states of Zn and Cd 1.6 to 3.2 eV too high.", "Energies are from the valence-band top, and states are counted down to −12 eV, or −17 for Zn 3d, Sn 5s, Sn 5p, Te 5s and Te 5p. A shell may have gaps between its marks, so its centre is a mean and needn't be a level. Weight in a distant band can pull a mark far out, and the centre too.", "The shares of the highest filled and the lowest empty state are means over any states that are degenerate with them. Those within 0.3 eV can differ, since a flatter band nearby can outweigh that state.", "The rest of the states lies in shells that aren't named, such as most elements' outer s, or in no orbital, as between the atoms. Most metals' empty p shells aren't projected on, so their neighbours' counts and shares take in part of that weight.", "These states are calculated without spin–orbit coupling, which would split Sn 5p and Te 5p, and could mix or swap the make-up of the band edges.", "The remaining notes are on the crystal's structure and ground state.", "The ground state's two gaps alone don't show whether spin–orbit coupling has inverted the bands.", "r²SCAN+rVV10 puts Cu's and Ag's filled d levels too high, so such a compound's gap is typically 0.6 to 1.1 eV too narrow, and can close.", "With spin–orbit coupling a gap in r²SCAN+rVV10 is usually too narrow, unless the bands are inverted, so it needn't be nearer the real one than the gap without."], "values": {"filled_shells": {"Ag 4d": {"electrons_per_atom": 9.9, "centre_eV": -3.99, "lower_mark_eV": -4.6, "upper_mark_eV": -2.3}, "Zn 3d": {"electrons_per_atom": 10.0, "centre_eV": -7.23, "lower_mark_eV": -7.4, "upper_mark_eV": -7.1}, "Sn 5s": {"electrons_per_atom": 1.4, "centre_eV": -8.29, "lower_mark_eV": -12.2, "upper_mark_eV": -5.3}, "Sn 5p": {"electrons_per_atom": 2.2, "centre_eV": null, "lower_mark_eV": null, "upper_mark_eV": -1.9}, "Te 5s": {"electrons_per_atom": 1.8, "centre_eV": -11.44, "lower_mark_eV": -12.2, "upper_mark_eV": -7.5}, "Te 5p": {"electrons_per_atom": 4.6, "centre_eV": -2.77, "lower_mark_eV": -5.3, "upper_mark_eV": -0.8}}, "shares_within_0.3_eV_of_the_valence_band_top_percent": {"Te 5p": 79, "Ag 4d": 15, "Sn 5p": 1, "Zn 3d": 1, "the rest": 3}, "shares_within_0.3_eV_of_the_conduction_band_bottom_percent": {"Te 5p": 54, "Sn 5s": 26, "Te 5s": 6, "Ag 4d": 2, "Sn 5p": 1, "the rest": 11}, "shares_of_the_highest_filled_state_percent": {"Te 5p": 81, "Ag 4d": 15, "Zn 3d": 1, "the rest": 2}, "shares_of_the_lowest_empty_state_percent": {"Te 5p": 31, "Sn 5s": 21, "Te 5s": 19, "Ag 4d": 1, "the rest": 27}}, "structure": {"cell": {"a": 6.39, "c": 12.375}, "sites": [["Ag", "2a", 0, 0, 0], ["Ag", "2c", 0, 0.5, 0.25], ["Zn", "2b", 0, 0, 0.5], ["Sn", "2d", 0, 0.5, 0.75], ["Te", "8g", 0.241, 0.2419, 0.3806]], "relaxed_in": "r²SCAN+rVV10", "starting_structure": "a calculated one, made by putting other elements into a structure from the Materials Project or the Crystallography Open Database and relaxing it with the learned potential PET-OMat"}, "ground_state": {"method": "r²SCAN+rVV10", "program": "our DFT code", "energy_above_hull_meV_per_atom": 18, "magnetic_order": "none"}, "notes_on_the_results": {"notes": ["Part of Sn 5p lies far down, among the s bands, which pull its lower mark down to −11.5 eV, and can pull its centre too, which comes out at −4.60 eV, so neither is given as a value."]}, "run_times": {"this_property": ["Our DFT code, r²SCAN+rVV10 single point with density of states (8 atoms, 5×5×5 k-mesh, 10×10×10 k-mesh for the density of states): 21 s on 16 vCPUs (AMD EPYC)."]}}